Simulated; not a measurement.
{"title": "On LiF(100), PCl₃ hands one Cl to one Li atom, and leaves with one of the surface's halogen atoms", "sort": "barrier of a ligand exchange", "process": "A model of a step in thermal atomic layer etching. Materials and reagents are varied systematically, so this pair needn't be a known or workable etch.", "equation": "F* + PCl₃ → Cl* + PFCl₂", "notation": "A star marks what is bound to the surface. Each gas is the one written molecule, though some would condense or form dimers, as those of Al and Ga do strongly.", "surface": "LiF(100). The reacting atom is one of the top Li atoms, chosen for its low coordination. It starts with 5 F as neighbours, of which no F is terminal. Only paths that hand the ligand to that atom were searched.", "series": [{"series": "On fluorides and fluorinated surfaces, PCl₃ hands one Cl to a metal atom, and leaves with one of the surface's halogen atoms", "what_changes": "the surface", "here": "LiF(100)"}, {"series": "On LiF(100), a reagent hands one Cl to one Li atom, and leaves with one of the surface's halogen atoms", "what_changes": "the reagent", "here": "PCl₃"}, {"series": "On LiF(100), MCl₃ hands one Cl to one Li atom, and leaves with one of the surface's halogen atoms", "what_changes": "the central atom M", "here": "P"}], "method": {"slab": "The slab was cut from the crystal, at r²SCAN+rVV10's lattice, as a stoichiometric and nonpolar one whose ending the learned potential PET-MAD chose. Both its sides were relaxed in r²SCAN+rVV10 before its lowest atoms were held. For this record DFT relaxed all but the 60 held atoms of the slab's 150 (Li₇₅F₇₅), in a periodic cell of 11.58 by 11.58 Å at 118° (1.18 nm²) that is 25 Å high.", "dft": "Plane-wave PAW DFT, with a cutoff of 570 eV (around which the plane waves fade out), the Γ point alone, Gaussian smearing of 0.02 eV and a dipole correction. Each gas is one molecule in a box, at the same cutoff. Structures were converged on r²SCAN+rVV10's own forces, to 0.03 eV/Å unless a doubt says otherwise, by our optimiser, in which a learned potential only chooses the next point. Each energy is then a single point with a search for lower electronic states, magnetic ones included. The values in HSE06-D3(BJ), rev-vdW-DF2, RPBE and ωB97M-V are such single points on r²SCAN+rVV10's structures, and not those methods' own minima or saddles. RPBE has no dispersion term, so can put a state that dispersion binds, as it does a large adsorbed molecule, far too high.", "search": "Paths were searched with the potential PET-MAD (PET-MAD-S 1.6, learned from r²SCAN without spin), with D3(BJ) added. From 48 choices of reacting atoms it relaxed 222 poses with the bonds half made, tried to climb from 38 of them to saddles, and drove the bonds from 20 other starts, and found 24 paths, repeats included. The choices were of these sorts: P goes to a bridging F of the same Li atom; P goes to a bridging F that isn't bonded to that Li atom. 4 of the lowest paths were then tried in DFT. The record gives one that runs downhill from the gas if there is one, and otherwise the lowest, preferring those without side reactions. Each saddle has a negative curvature in DFT, and was followed down on both sides. A lower path, or another reaction altogether, may exist. Any barrier between the gas and the path's start wasn't searched for in DFT. Where a path's products lie above its saddle, it was ranked mostly by their energy in the potential. The potential also searched for deeper bound states, from about 30 starts in which the ligand had already passed. By the potential, none was deep enough for its rise to the products to exceed the path's largest.", "zero_point_terms": "They are harmonic, from the vibrations of 9 atoms at and around the reacting bonds, with all the others held. None is given for a value whose free molecule isn't wholly among those atoms.", "warnings": "The optimiser's points go through the program's interface for dynamics, which can warn of a trajectory's energy whenever the search jumps to an unrelated structure. A real change of electronic state at a given structure shows against its single point, and is then listed as a doubt."}, "known_errors": ["This sort missed our check against the temperatures at which chlorosilanes begin to exchange Cl for F on fluoride powders, which tests only an order. Over 14 cases, the path's highest point over the free reagent in r²SCAN+rVV10 put 16 of 22 like pairs (73%) in the measured order, where the mark was 75% and chance gives 50%. No other reagent or sort of surface was tested. Si(CH₃)₄, which doesn't react, lay above SiCl₄ on 5 of the 5 fluorides that have both values, where the mark was 5 of 6. No single step's measured barrier was found.", "A search with twice the effort and another seed led DFT to a highest saddle or a product over 0.1 eV lower in 8 of 28 repeated cases (by up to 1.19 eV), and to another sort of outcome in 3. On bare oxides alone, it found a lower one in 4 of 7. A finer k-mesh changed 14 cases' energies by 0.003 eV on average (0.4% of their mean size), and by at most 0.01.", "Molecules and crystals passed our check of the changes between like cases, against measured or tabulated enthalpies, which include the vibrations that these energies lack. r²SCAN+rVV10's mean errors, with their shares of the enthalpies' mean size, were 0.17 eV (5%) for 19 sublimations of halides, 0.10 eV (9%) for 13 gaseous dimers and adducts, 0.31 eV (33%) for 9 gas reactions that each exchange two to four F for Cl (half of it from InF₃ alone) and 0.33 eV (35%) for 4 reactions that form gaseous acetylacetonates. In the first two groups its values mostly lie above the enthalpies. On r²SCAN+rVV10's structures the four shares were 4, 8, 50 and 52% in HSE06-D3(BJ); 11, 10, 39 and 46% in rev-vdW-DF2; 43, 42, 41 and 53% in RPBE; 4, 5, 35 and 24% in ωB97M-V.", "Energies are electronic ones, extrapolated to no smearing, with no zero-point, thermal or entropy terms and no spin–orbit coupling. They hold for this slab and coverage, and the slab's size wasn't varied for this case."], "doubts": ["Some of these results are doubtful; see the notes after them."], "reacting_bonds": {"site_and_mechanism": "P goes to a bridging F that isn't bonded to that Li atom", "bonds_to_form": ["Cl154–Li52", "P151–F128"], "bonds_to_break": ["P151–Cl154"], "bonds_free_to_break_or_stay": ["F128–Li61", "F128–Li62", "F128–Li63", "F128–Li65", "F128–Li71"]}, "outcome": "One saddle was found on the path. After that the atoms had to be dragged into the product's bonding, and fell out of it when they were let go, so the path's end is no minimum. The path's end lies 0.46 eV above the saddle, so the whole step needs more than its barrier. The step's largest rise is from the path's start to the products apart.", "values": [{"quantity": "barrier, for a part of the step", "definition": "The energy of the saddle less that of the path's start.", "eV": {"r²SCAN+rVV10": 1.55, "HSE06-D3(BJ)": 1.53, "rev-vdW-DF2": 1.44, "RPBE": 1.47, "ωB97M-V": 1.55}, "agreement": "The slab's 4 methods with dispersion span 0.11 eV, or 7% of r²SCAN+rVV10's value.", "zero_point_term_to_add_eV": {"r²SCAN+rVV10": -0.01}}, {"quantity": "saddle's energy from the gas, for a part of the step", "definition": "The energy of the saddle less that of the reactants apart. It's negative where the saddle lies below the gas's level.", "eV": {"r²SCAN+rVV10": 1.11, "HSE06-D3(BJ)": 0.89, "rev-vdW-DF2": 1.11, "RPBE": 1.71, "ωB97M-V": 1.13}, "agreement": "The slab's 4 methods with dispersion agree on the sign, and span 0.24 eV, or 22% of r²SCAN+rVV10's value. RPBE, without dispersion, has the same sign as r²SCAN+rVV10."}, {"quantity": "largest rise", "definition": "Each method's own largest rise from one state to a later one, between the reactants and the products, among the states that it calculated. In r²SCAN+rVV10 it's from the path's start to the products apart.", "eV": {"r²SCAN+rVV10": 2.12, "HSE06-D3(BJ)": 2.19, "rev-vdW-DF2": 1.91, "RPBE": 1.71, "ωB97M-V": 1.99}, "agreement": "The slab's 4 methods with dispersion span 0.28 eV, or 13% of r²SCAN+rVV10's value."}, {"quantity": "adsorption energy", "definition": "The energy of the path's start less that of the reactants apart. It's negative where the gas binds, before it reacts. Only places near the reacting sites were searched.", "eV": {"r²SCAN+rVV10": -0.44, "HSE06-D3(BJ)": -0.64, "rev-vdW-DF2": -0.33, "RPBE": 0.24, "ωB97M-V": -0.43}, "agreement": "The slab's 4 methods with dispersion agree on the sign, and span 0.31 eV, or 70% of r²SCAN+rVV10's value. RPBE, without dispersion, has the opposite sign to r²SCAN+rVV10."}, {"quantity": "reaction energy", "definition": "The energy of the products apart less that of the reactants apart. It's negative where the step releases energy. The surface after was relaxed from this path's end, and may not be in its lowest form.", "eV": {"r²SCAN+rVV10": 1.68, "HSE06-D3(BJ)": 1.55, "rev-vdW-DF2": 1.58, "RPBE": 1.3, "ωB97M-V": 1.57}, "agreement": "The slab's 4 methods with dispersion agree on the sign, and span 0.13 eV, or 8% of r²SCAN+rVV10's value. RPBE, without dispersion, has the same sign as r²SCAN+rVV10."}, {"quantity": "reaction energy once the surface has settled", "definition": "The same equation's energy, with the surface after in the lowest form that a separate search found for the ligand on that atom. It was relaxed by DFT, at a cutoff of 570 eV throughout, and no path to it was calculated. This record's doubts don't cover that form.", "eV": {"r²SCAN+rVV10": -0.01, "rev-vdW-DF2": 0.12, "RPBE": 0.22, "HSE06-D3(BJ)": -0.13, "ωB97M-V": -0.09}, "agreement": "The slab's 4 methods with dispersion disagree on the sign, and span 0.25 eV."}], "notes": ["Where two minima follow each other on the path, the saddle between them wasn't located. They can differ in conformation or in bonding.", "No rate is given, since the barrier or the vibrations that were calculated don't support one."], "states": {"about": "All of these are r²SCAN+rVV10's, unless a key names another method. An atom's number is its place in the cell, and a bonded neighbour is any atom within about 1.3 times the sum of the covalent radii, which at a saddle can be a mere contact. Energies count from the surface before the step, with any arriving gas far away. An imaginary wavenumber is from DFT's curvature along a direction that the optimiser's model gave, so its size is a lower limit. A slab's gap and edges are those of the whole thin slab at its k-points, surface states and underside included, so they aren't the material's own. Where a molecule has no bound empty level, its LUMO is a state of its box. The dipole is the whole cell's, and is positive where its positive end is on top. A bond is called parted once it's over a fifth longer than at first, so its atoms can still be bonded neighbours.", "in_order": [{"state": "the surface before the step", "is": "a minimum", "lengths_Å": {"F128–Li61": 1.98, "F128–Li62": 1.99, "F128–Li63": 2.0, "F128–Li65": 1.99, "F128–Li71": 1.99}, "bonded_neighbours_Å": {"Li52": "F110 1.95, F129 1.99, F124 1.99, F122 1.99, F123 1.99", "Li61": "F114 1.95, F128 1.98, F127 1.99, F129 1.99, F134 1.99", "Li62": "F113 1.95, F123 1.98, F128 1.99, F131 1.99, F129 1.99", "Li63": "F114 1.98, F117 1.99, F116 1.99, F113 1.99, F90 1.99, F128 2.00", "Li65": "F116 1.95, F131 1.99, F128 1.99, F135 1.99, F130 1.99", "Li71": "F117 1.95, F134 1.98, F133 1.99, F135 1.99, F128 1.99", "F128": "Li61 1.98, Li62 1.99, Li65 1.99, Li71 1.99, Li63 2.00"}, "bader_charges_e": {"Li52": 0.92, "Li61": 0.92, "Li62": 0.92, "Li63": 0.91, "Li65": 0.92, "Li71": 0.92, "F128": -0.91}, "gap_eV": {"r²SCAN+rVV10": 7.77, "HSE06-D3(BJ)": 8.75}, "band_edges_from_the_vacuum_eV": {"r²SCAN+rVV10": {"highest_filled": -8.18, "lowest_empty": -0.41}, "HSE06-D3(BJ)": {"highest_filled": -9.27, "lowest_empty": -0.53}}, "dipole_e_Å": -0.02}, {"state": "the arriving gas", "is": "a molecule of PCl₃", "lengths_Å": {"P151–Cl154": 2.06}, "bonded_neighbours_Å": {"P151": "Cl153 2.06, Cl152 2.06, Cl154 2.06", "Cl154": "P151 2.06"}, "bader_charges_e": {"P151": 1.64, "Cl154": -0.55}, "homo_lumo_gap_eV": {"r²SCAN+rVV10": 5.21, "HSE06-D3(BJ)": 6.04}}, {"state": "the path's start", "is": "a minimum", "energy_eV": -0.44, "lengths_Å": {"Cl154–Li52": 2.89, "P151–F128": 3.46, "P151–Cl154": 2.06, "F128–Li61": 2.0, "F128–Li62": 1.99, "F128–Li63": 2.0, "F128–Li65": 1.99, "F128–Li71": 1.99}, "bonded_neighbours_Å": {"Li52": "F110 1.96, F124 1.97, F122 1.99, F123 2.00, F129 2.01, Cl154 2.89", "Li61": "F114 1.96, F134 1.97, F127 1.99, F128 2.00, F129 2.01, Cl152 2.89", "Li62": "F113 1.93, F131 1.96, F128 1.99, F123 1.99, F129 2.02, P151 2.91", "Li63": "F114 1.98, F117 1.98, F113 1.99, F116 1.99, F90 2.00, F128 2.00", "Li65": "F116 1.95, F135 1.98, F130 1.98, F128 1.99, F131 1.99", "Li71": "F117 1.95, F128 1.99, F133 1.99, F135 1.99, F134 1.99", "F128": "Li71 1.99, Li62 1.99, Li65 1.99, Li61 2.00, Li63 2.00", "P151": "Cl153 2.06, Cl154 2.06, Cl152 2.06, Li62 2.91", "Cl154": "P151 2.06, Li52 2.89"}, "bader_charges_e": {"Li52": 0.91, "Li61": 0.91, "Li62": 0.91, "Li63": 0.91, "Li65": 0.92, "Li71": 0.92, "F128": -0.91, "P151": 1.63, "Cl154": -0.55, "sum over the atoms from the gas": -0.01}, "gap_eV": {"r²SCAN+rVV10": 5.14, "HSE06-D3(BJ)": 6.02}, "dipole_e_Å": -0.11, "other_bonds_since_the_reactants": "Li61–Cl152 and Li62–P151 formed"}, {"state": "the saddle", "is": "a saddle", "energy_eV": 1.11, "lengths_Å": {"Cl154–Li52": 2.32, "P151–F128": 1.76, "P151–Cl154": 2.92, "F128–Li61": 2.25, "F128–Li62": 2.36, "F128–Li63": 2.87, "F128–Li65": 2.3, "F128–Li71": 2.32}, "angles_deg": {"P151–Cl154–Li52": 99, "Cl154–P151–F128": 124, "Li61–F128–P151": 105, "Li62–F128–P151": 81, "Li63–F128–P151": 151, "Li65–F128–P151": 109, "Li71–F128–P151": 137}, "imaginary_wavenumber_per_cm": 61, "bonded_neighbours_Å": {"Li52": "F122 2.03, F124 2.04, F123 2.10, F129 2.18, Cl154 2.32", "Li61": "F127 1.85, F129 1.92, F114 1.95, F134 1.95, F128 2.25", "Li62": "F123 1.80, F113 1.90, F129 1.93, F131 2.00, F128 2.36", "Li63": "F90 1.85, F114 1.95, F113 1.96, F116 1.96, F117 1.96", "Li65": "F130 1.85, F135 1.95, F116 1.96, F131 1.97, F128 2.30", "Li71": "F133 1.85, F135 1.95, F134 1.96, F117 1.96, F128 2.32", "F128": "P151 1.76, Li61 2.25, Li65 2.30, Li71 2.32, Li62 2.36", "P151": "F128 1.76, Cl152 2.03, Cl153 2.09", "Cl154": "Li52 2.32"}, "bader_charges_e": {"Li52": 0.92, "Li61": 0.91, "Li62": 0.91, "Li63": 0.91, "Li65": 0.91, "Li71": 0.92, "F128": -0.84, "P151": 1.76, "Cl154": -0.79}, "gap_eV": {"r²SCAN+rVV10": 2.74, "HSE06-D3(BJ)": 3.62}, "dipole_e_Å": -0.8, "other_bonds_since_the_reactants": "Li52–F110 parted"}, {"state": "intermediate 1", "is": "a minimum", "energy_eV": 0.41, "lengths_Å": {"Cl154–Li52": 3.7, "P151–F128": 1.7, "P151–Cl154": 2.33, "F128–Li61": 2.47, "F128–Li62": 2.38, "F128–Li63": 3.2, "F128–Li65": 2.36, "F128–Li71": 2.38}, "other_bonds_since_the_reactants": "Li61–Cl152, Li62–Cl154 and Li71–Cl153 formed"}, {"state": "the path's end", "is": "no minimum, but the point to which the atoms were dragged", "energy_eV": 1.57, "lengths_Å": {"Cl154–Li52": 2.35, "P151–F128": 1.59, "P151–Cl154": 4.61, "F128–Li61": 4.79, "F128–Li62": 4.26, "F128–Li63": 6.5, "F128–Li65": 4.98, "F128–Li71": 4.96}, "other_bonds_since_the_reactants": "Li62–Cl154 formed, and Li52–F110 and Li62–F113 parted"}, {"state": "the surface after the step", "is": "a minimum", "lengths_Å": {"Cl154–Li52": 2.31}, "bonded_neighbours_Å": {"Li52": "F124 1.92, F122 1.95, F123 2.18, F129 2.43, F110 2.45, Cl154 2.31", "Li61": "F127 1.81, F129 1.84, F134 1.90, F114 1.93", "Li62": "F123 1.83, F129 1.91, F131 2.47, Cl154 2.27", "Li63": "F90 1.84, F113 1.90, F114 1.95, F116 1.97, F117 2.01", "Li65": "F130 1.82, F131 1.89, F116 1.93, F135 1.93", "Li71": "F133 1.81, F134 1.90, F135 1.90, F117 1.92", "Cl154": "Li62 2.27, Li52 2.31"}, "bader_charges_e": {"Li52": 0.91, "Li61": 0.91, "Li62": 0.91, "Li63": 0.91, "Li65": 0.91, "Li71": 0.91, "Cl154": -0.9}, "gap_eV": {"r²SCAN+rVV10": 4.59, "HSE06-D3(BJ)": 5.18}, "band_edges_from_the_vacuum_eV": {"r²SCAN+rVV10": {"highest_filled": -6.33, "lowest_empty": -1.74}, "HSE06-D3(BJ)": {"highest_filled": -6.96, "lowest_empty": -1.78}}, "dipole_e_Å": -0.83, "other_bonds_since_the_reactants": "Li62–Cl154 formed, and Li52–F110, Li52–F129, Li62–F113 and Li62–F131 parted"}, {"state": "the leaving gas", "is": "a molecule of PCl₂F", "lengths_Å": {"P151–F128": 1.58}, "bonded_neighbours_Å": {"F128": "P151 1.58", "P151": "F128 1.58, Cl153 2.05, Cl152 2.05"}, "bader_charges_e": {"F128": -0.81, "P151": 1.94}, "homo_lumo_gap_eV": {"r²SCAN+rVV10": 5.47, "HSE06-D3(BJ)": 6.34}}]}, "structures": {"about": "Positions in Å of the reacting groups and the atoms that hold them, with the vacuum along +z. The minima and saddles are r²SCAN+rVV10's. The slab is periodic in its plane, so two bonded atoms may be printed a cell apart.", "the path's start": "Li52 5.81 5.79 13.95; Li61 2.37 7.85 13.95; Li62 3.05 5.08 13.91; Li63 1.36 6.14 11.99; Li65 0.33 4.43 13.92; Li71 -0.34 7.15 13.93; F90 1.36 6.13 9.99; F110 5.79 5.79 11.99; F113 3.07 5.11 11.98; F114 2.39 7.84 11.98; F116 0.34 4.43 11.98; F117 -0.34 7.16 11.98; F122 6.82 7.50 13.98; F123 4.77 4.09 13.99; F124 7.50 4.77 13.99; F127 3.41 9.55 13.98; F128 1.36 6.13 13.99; F129 4.09 6.81 14.00; F130 -0.68 2.73 13.99; F131 2.04 3.40 13.98; F133 -2.04 8.18 13.99; F134 0.68 8.86 13.99; F135 -1.36 5.45 13.99; P151 3.53 5.88 16.67; Cl152 2.83 7.81 16.80; Cl153 3.15 5.23 18.58; Cl154 5.57 6.19 16.80", "the saddle": "Li52 5.81 5.78 14.44; Li61 2.46 8.00 13.93; Li62 3.32 5.01 13.86; Li63 1.37 6.14 11.82; Li65 0.25 4.29 13.98; Li71 -0.49 7.24 13.98; F90 1.36 6.13 9.96; F110 5.79 5.79 11.93; F113 3.03 5.12 11.98; F114 2.35 7.81 11.99; F116 0.37 4.47 12.03; F117 -0.31 7.13 12.03; F122 6.80 7.50 13.98; F123 4.82 4.02 13.90; F124 7.53 4.77 14.00; F127 3.41 9.58 13.98; F128 1.42 6.15 14.68; F129 3.97 6.82 13.90; F130 -0.69 2.70 14.00; F131 2.04 3.48 14.01; F133 -2.08 8.20 14.00; F134 0.68 8.81 13.99; F135 -1.30 5.47 14.01; P151 2.21 5.77 16.21; Cl152 2.20 7.69 16.87; Cl153 0.46 5.08 17.12; Cl154 5.10 5.87 16.64", "the surface after the step": "Li52 6.00 5.77 14.41; Li61 2.48 8.05 13.90; Li62 3.67 5.13 14.78; Li63 1.41 6.12 11.79; Li65 0.27 4.21 13.93; Li71 -0.54 7.28 13.90; F90 1.35 6.14 9.95; F110 5.80 5.79 11.97; F113 3.03 5.13 11.90; F114 2.34 7.82 11.98; F116 0.37 4.46 12.02; F117 -0.31 7.14 12.01; F122 6.81 7.49 13.99; F123 4.82 4.00 13.92; F124 7.59 4.78 14.00; F127 3.41 9.61 13.98; F129 3.87 6.85 13.97; F130 -0.72 2.68 13.99; F131 2.00 3.46 14.07; F133 -2.09 8.21 13.99; F134 0.70 8.71 14.02; F135 -1.17 5.50 14.04; Cl154 5.06 5.60 16.52"}, "notes_on_the_results": {"doubts": ["This path leaves the surface 1.69 eV above its lowest form, so its reaction energy, and any rise to its products, overstate what the exchange has to cost."]}, "run_times": ["search for a molecule's low forms with the learned potential OrbMol-v2, 2 runs (4 atoms): 9 to 13 s each on 8 vCPUs (AMD EPYC, Intel Xeon).", "search for the step's paths with the learned potential PET-MAD and D3(BJ) (154 atoms): 5,985 s on 16 vCPUs (AMD EPYC).", "r²SCAN+rVV10 relaxation, with the learned potential PET-MAD choosing the steps, 6 runs (150 to 154 atoms): 24 to 186 s each on 16 vCPUs (AMD EPYC, Intel Xeon, Intel Xeon 6975P-C).", "r²SCAN+rVV10 single point, with a search for lower electronic states, 10 runs (150 to 154 atoms): 33 to 131 s each on 16 vCPUs (AMD EPYC, AMD EPYC 9755, Intel Xeon, Intel Xeon 6975P-C).", "r²SCAN+rVV10 relaxation of a molecule in the DFT code, with the learned potential PET-MAD choosing the steps, 3 runs (4 atoms): 21 to 23 s each on 8 vCPUs (AMD EPYC, Intel Xeon).", "r²SCAN+rVV10 single point of a molecule in the DFT code, with a search for lower electronic states, 5 runs (4 atoms): 27 to 61 s each on 8 vCPUs (AMD EPYC, AMD EPYC 9755, Intel Xeon).", "r²SCAN+rVV10 search for saddles and their ends in the DFT code, with the learned potential PET-MAD choosing the steps (154 atoms): 3,712 s on 16 vCPUs (Intel Xeon 6975P-C).", "rev-vdW-DF2 single point of a molecule in the DFT code, with a search for lower electronic states, 4 runs (4 atoms): 27 to 46 s each on 8 vCPUs (AMD EPYC, Intel Xeon).", "RPBE single point of a molecule in the DFT code, with a search for lower electronic states, 4 runs (4 atoms): 8 to 30 s each on 8 vCPUs (AMD EPYC 9755, Intel Xeon).", "HSE06-D3(BJ) single point of a molecule in the DFT code, with a search for lower electronic states, 4 runs (4 atoms): 26 to 52 s each on 8 vCPUs (AMD EPYC, AMD EPYC 9755, Intel Xeon).", "ωB97M-V single point of a molecule in the DFT code, with a search for lower electronic states, 4 runs (4 atoms): 46 to 146 s each on 8 vCPUs (AMD EPYC 9755, Intel Xeon).", "rev-vdW-DF2 single point, with a search for lower electronic states, 3 runs (150 atoms): 28 to 60 s each on 16 vCPUs (AMD EPYC).", "RPBE single point, with a search for lower electronic states, 3 runs (150 atoms): 17 to 54 s each on 16 vCPUs (AMD EPYC, Intel Xeon).", "HSE06-D3(BJ) single point, with a search for lower electronic states (150 atoms): 15 s on one H100.", "ωB97M-V single point, with a search for lower electronic states (150 atoms): 19 s on one H100.", "rev-vdW-DF2 single points on 3 structures in the DFT code, with a search for lower electronic states (154 atoms): 117 s on 16 vCPUs (AMD EPYC).", "RPBE single points on 3 structures in the DFT code, with a search for lower electronic states (154 atoms): 114 s on 16 vCPUs (Intel Xeon 6975P-C).", "HSE06-D3(BJ) single points on 3 structures in the DFT code, with a search for lower electronic states (154 atoms): 43 s on one H100.", "ωB97M-V single points on 3 structures in the DFT code, with a search for lower electronic states (154 atoms): 70 s on one H100.", "r²SCAN+rVV10 force constants by finite differences in the DFT code, 4 runs (150 to 154 atoms): 254 to 534 s each on 16 vCPUs (AMD EPYC, Intel Xeon 6975P-C).", "r²SCAN+rVV10 force constants by finite differences in the DFT code, 2 runs (4 atoms): 55 to 82 s each on 8 vCPUs (AMD EPYC, AMD EPYC 9755).", "search for bound states with the learned potential PET-MAD and D3(BJ) (154 atoms): 242 s on 16 vCPUs (AMD EPYC).", "HSE06-D3(BJ) single point, with a search for lower electronic states (150 atoms): 21 s on one H200.", "ωB97M-V single point, with a search for lower electronic states (150 atoms): 25 s on one H200.", "search for low forms with the learned potential PET-MAD and D3(BJ) (150 atoms): 1,852 s on 16 vCPUs (AMD EPYC).", "HSE06-D3(BJ) single point, with a search for lower electronic states (150 atoms): 218 s on 16 vCPUs (AMD EPYC).", "ωB97M-V single point, with a search for lower electronic states (150 atoms): 741 s on 16 vCPUs (AMD EPYC).", "r²SCAN+rVV10 relaxation of a molecule in the DFT code, with the learned potential OrbMol-v2 choosing the steps, 2 runs (4 atoms): 22 to 41 s each on 16 vCPUs (AMD EPYC, Intel Xeon)."]}